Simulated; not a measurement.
{"formula": "Zr4PSe5", "space_group": "C2/m", "property": "pair of antisites", "of": {"defect": "P and Se on each other's sites", "charge": 0}, "method": {"name": "r²SCAN supercell, relaxed in a fixed cell", "program": "dft", "known_error": "It wasn't checked against measurement; in our tests larger cells changed it by up to 0.52 eV, and may change it by more where the two atoms aren't neighbours or leave their sites."}, "notes": ["Two nearby atoms of unlike elements, from among P and Se, were exchanged in a supercell of 60 atoms that repeats every 11.3 Å, and all atoms were relaxed in the fixed cell.", "An element's sites are numbered in the order in which the structure lists them."], "values": {"energy_to_exchange_two_nearby_atoms_eV": 1.15}, "structure": {"cell": {"a": 16.545, "b": 3.764, "c": 7.622, "beta": 102.28}, "sites": [["Zr", "4i", 0.1591, 0, 0.0794], ["Zr", "4i", 0.4993, 0, 0.7658], ["P", "2a", 0, 0, 0], ["Se", "2c", 0, 0, 0.5], ["Se", "4i", 0.3301, 0, 0.177], ["Se", "4i", 0.3341, 0, 0.6689]], "relaxed_in": "r²SCAN", "starting_structure": "a calculated one from the Alexandria database"}, "ground_state": {"method": "r²SCAN", "program": "dft", "energy_above_hull_meV_per_atom": 32, "magnetic_order": "none"}, "notes_on_the_results": {"notes": ["The cheapest pair is P–Se2 (3.86 Å), whose exchange takes 1.15 eV.", "The mean distance to the atoms that were nearest to each site goes from 2.59 to 2.84 Å with Se on P's site (6 Zr) and from 2.76 to 2.61 Å with P on Se2's site (4 Zr).", "A learned potential (PET-OMat) gave DFT its first guesses, and found no other low minimum by pushing the atoms around this pair, leaving aside any in which it goes back. Also relaxed: P–Se1 (3.81 Å), 0.05 eV higher; P–Se3 (3.81 Å), 0.37 eV higher. Part of that comparison is only on the relaxation's coarser k-points. The relaxation kept any symmetry that the pair has, which may be all that stops its atoms from going back."]}, "run_times": {"this_property": ["The learned potential PET-OMat, relaxations of a supercell with an antisite pair (60 atoms, 3 defect positions): 28 s on 16 vCPUs (Intel Xeon).", "r²SCAN relaxation in a fixed cell, 4 runs (60 atoms, 16 k-points): from 48 s to 1.8 min (both of those: 6 steps) on 16 vCPUs, summing to 5.2 min.", "r²SCAN single point, 9 runs: from 66 s to 2.7 min (both of those: 60 atoms, 16 k-points, spin-polarised) on 16 vCPUs, summing to 15 min.", "r²SCAN single point (10 atoms, 96 k-points): 10 s on 4 vCPUs (AMD EPYC).", "Together these used 5.4 vCPU-hours.", "Its runs, timed or not, include those on the perfect crystal."]}}